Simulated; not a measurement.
{"formula": "CaWO4", "space_group": "I4_1/a", "property": "the gap and the moments in a hybrid functional", "method": {"name": "a hybrid functional, starting from the crystal as relaxed in r²SCAN", "program": "dft", "settings": {"hybrid": "B3LYP"}, "run_in": "B3LYP", "as_run": ["The DFT code calculated the crystal as relaxed in r²SCAN, with no atom moved, in B3LYP, which has 20% exact exchange at every range, with parameters fitted to molecules."], "in_general": "Bands and any moments are made self-consistent in the hybrid from the ground state's magnetic order, with atoms held and without spin–orbit coupling. The less a crystal screens, the more exact exchange it needs. In our tests against 125 nonmagnetic solids' measured gaps, HSE06 was mostly nearer where PBE0 gave under 5 eV, which averaged 0.5 too wide. PBE0 was nearer above. Beyond 6.5 eV both fell short. The DFT code gives the levels and the moments, and our own scripts find the band edges among them."}, "notes": ["The DFT code calculated the crystal as relaxed in r²SCAN, with no atom moved, in B3LYP, which has 20% exact exchange at every range, with parameters fitted to molecules."], "values": {"band_gap_by_B3LYP_in_eV": 6.0}, "structure": {"origin_choice": 2, "cell": {"a": 5.241, "c": 11.345}, "sites": [["Ca", "4a", 0, 0.25, 0.125], ["W", "4b", 0, 0.25, 0.625], ["O", "16f", 0.1539, 0.0086, 0.7109]], "relaxed_in": "r²SCAN", "starting_structure": "a measured one from the Crystallography Open Database"}, "notes_on_the_results": {"notes": ["Band gap (B3LYP): 6.00 eV, direct, at Γ. r²SCAN's own gap is 4.60 eV, and direct."]}, "run_times": {"this_calculation": ["B3LYP single point with band energies (12 atoms, 32 k-points, bands at 3 k-points): 17 s on 16 vCPUs (AMD EPYC)."]}}